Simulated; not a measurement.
{"formula": "BaCO3", "space_group": "P2_1/m", "property": "orbital make-up of the electronic states", "method": {"name": "r²SCAN, with Löwdin's projections of the states", "program": "our DFT code", "known_error": "In our tests on 61 crystals, our DFT code and VASP agreed within 0.05 eV on a centre and 1 point on a share nine times in ten, but another choice of orbitals often changes a share by 10 to 60% of itself, and typically moves a centre by 0.1 eV, or by 0.3 for an early metal's d and 0.7 for a metal's p."}, "notes": ["Our DFT code projects the states on free atoms' orbitals, made orthogonal by Löwdin's method, and our own script averages over energy, so counts and shares are approximate.", "A shell's centre is the mean energy of the middle 80% of its filled states, over all its element's atoms, and its marks are the means around their 10% and 90% points. Its count includes its share of the bonds, so a formally empty shell has one too.", "What a shell has below the lowest energy that is counted, as in the 2s bands of N, O and F, is left out, so its count can be short.", "Energies are from the valence-band top, and states are counted down to −12 eV, or −17 for Ba 5p. A shell may have gaps between its marks, so its centre is a mean and needn't be a level. Weight in a distant band can pull a mark far out, and the centre too.", "The shares of the highest filled and the lowest empty state are means over any states that are degenerate with them. Those within 0.3 eV can differ, since a flatter band nearby can outweigh that state.", "The rest of the states lies in shells that aren't named, such as most elements' outer s, or in no orbital, as between the atoms. Most metals' empty p shells aren't projected on, so their neighbours' counts and shares take in part of that weight.", "The empty d shell of Ba is projected on for the shares, and not for the counts.", "The d shell of Ba is wide enough to take in part of the neighbours' states, so its weight in the filled states can be too high.", "These states are calculated without spin–orbit coupling, which would split Ba 5p.", "The remaining notes are on the crystal's structure and ground state.", "The gap in r²SCAN is typically 20 to 30% too narrow, by our tests."], "values": {"filled_shells": {"Ba 5p": {"electrons_per_atom": 6.0, "centre_eV": -10.66, "lower_mark_eV": -10.9, "upper_mark_eV": -9.0}, "C 2p": {"electrons_per_atom": 1.4, "centre_eV": -5.72, "lower_mark_eV": -6.3, "upper_mark_eV": -5.5}, "O 2p": {"electrons_per_atom": 4.9, "centre_eV": -2.96, "lower_mark_eV": -6.8, "upper_mark_eV": -0.7}}, "shares_within_0.3_eV_of_the_valence_band_top_percent": {"O 2p": 97, "Ba 5d": 2, "the rest": 1}, "shares_within_0.3_eV_of_the_conduction_band_bottom_percent": {"Ba 5d": 58, "C 2p": 21, "O 2p": 11, "the rest": 11}, "shares_of_the_highest_filled_state_percent": {"O 2p": 99, "the rest": 1}, "shares_of_the_lowest_empty_state_percent": {"Ba 5d": 68, "C 2p": 18, "O 2p": 9, "the rest": 5}}, "structure": {"cell": {"a": 4.553, "b": 5.298, "c": 6.88, "beta": 109.04}, "sites": [["Ba", "2e", 0.1045, 0.25, 0.2705], ["C", "2e", 0.499, 0.25, 0.7425], ["O", "2e", 0.784, 0.25, 0.8627], ["O", "4f", 0.36, 0.0395, 0.6779]], "relaxed_in": "r²SCAN", "starting_structure": "a calculated one from the Materials Project"}, "ground_state": {"method": "r²SCAN", "program": "our DFT code", "energy_above_hull_meV_per_atom": 15, "magnetic_order": "none"}, "notes_on_the_results": {"notes": ["The highest energy at which Ba 5p holds most of the states is −10.42 eV, and the next band begins 2.50 eV above that.", "The remaining notes are on the crystal's structure and ground state.", "The crystal's relaxation began in space group P2_1 with 10 atoms in the primitive cell, and ended within 0.03 Å of the higher symmetry of space group P2_1/m.", "The crystal lies 15 meV per atom above another structure of this formula, a measured one (COD 9013804) in space group Pnma."]}, "run_times": {"this_property": ["Our DFT code, r²SCAN single point with density of states, 2 runs (10 atoms, 120 k-points, 1,287-point k-mesh for the density of states): 27 to 28 s each on 16 vCPUs (Intel Xeon).", "Of these, the runs added for the analysis of the shells (methods run: r²SCAN) used 7.5 vCPU-minutes.", "Of these, the runs added for the analysis of the band edges (methods run: r²SCAN) used 7.2 vCPU-minutes.", "A calculation may also rest on runs that weren't added for it."]}}